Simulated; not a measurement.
{"material": "GaN with Gd on 4.17% of the cation sites, stress-free", "wanted": "its permittivity, stiffness and piezoelectric constants", "series": ["GaN with 2 X on cation sites, in a cell of 48 formula units, stress-free: the element X changes", "Wurtzites with 2 Gd on cation sites, in a cell of 48 formula units, stress-free: the host changes", "GaN with n Gd on cation sites, in a cell of 48 formula units, stress-free: the number n changes"], "method": "Plane-wave PAW DFT in our DFT code, at 0 K, in a neutral periodic cell of 48 formula units, Ga46Gd2N48, with a smooth cutoff centred at 570 eV (510 in HSE06). Structures were searched with the learned potential PET-MAD, and relaxed on the forces of r²SCAN+rVV10. The cations are in one fixed quasi-random arrangement. The cell's a and c are relaxed, and it keeps its hexagonal shape. The 4f shell of Gd is held in the core. Values in r²SCAN, PBEsol, LDA and HSE06 are each relaxed again in that functional, on its own lattice. Gaps are between the last filled and the first empty level on four k-points that include Γ, after a search for lower electronic states. Optical permittivities and Born charges are by perturbation theory, on k-points that our DFT code refines. The ions' harmonic response, the stiffness and the Berry phases are by finite differences on a shifted 2×2×2 k-mesh, and in HSE06 on those four points.", "definitions": "Permittivities are relative and at fixed strain, stiffnesses are at fixed field, and piezoelectric constants are the proper ones. All are those of one domain, with no part from moving walls, hopping defects or a change of phase. Axis 3 is c, from a cation to the anion that it bonds along c, and the tensors are averaged about it. d33f = e33/C33 and e31f = e31 − e33·C13/C33 are a clamped film's, kt² = e33²/(e33² + ε₀·ε33·C33), and the sound speed is the longitudinal one at open circuit. The effective polar frequency is that at which one vibration with all the Born charges' strength would give the ions' part of the permittivity. The shifts are means along axis 3, for a field or a strain along it, and linearity is tested only there. Coordinations are Hoppe's effective ones.", "known_errors": ["Mean errors of r²SCAN+rVV10 against measurements at room temperature, with marks that were set beforehand: undoped wurtzites' stiffness, 5% on 15 values (mark 10%); undoped wurtzites' piezoelectric constants, 17% on 6 values (mark 20%); undoped wurtzites' static permittivity, 8% on 5 values (mark 15%); d33 in wurtzite alloys other than AlScN, 57% on 4 values (mark 30%), which misses; their gain in d33, 37% on 6 changes with doping (mark 50%); wurtzites' optical permittivity, 12% on 11 values (mark 10%) and 37% on 5 changes with doping (mark 50%), which misses.", "For GaN alone, the sizes were off by these amounts: static permittivity +0 to +1% (2 values); stiffness −2 to +5% (5 values); optical permittivity +1% (1 value).", "Most alloys' measured values are films' or resonators', and laboratories differ by up to about half, so that error may not all be the method's. Strained films, GaN's piezoelectric constants and hosts other than AlN, GaN and ZnO weren't checked against measurements.", "Against denser k-meshes, in three alloys, the semilocal permittivities, stiffnesses and e33 moved by 0.2% at most, and the shears' e by under 2%.", "In 8 polar cells VASP, along our DFT code's patterns of shifts, differed on average by 12.6% in the ions' part of ε33, 1.2% in e33 and 0.3% in C33.", "In 12 nitride alloys, the standard deviation between two or three quasi-random arrangements was 0 to 8% in e33, 1 to 12% in d33f and 0 to 5% in ε33."], "phases": {"wurtzite": {"static_permittivity_33": {"r²SCAN+rVV10": 10.99, "r²SCAN": 11.08, "PBEsol": 11.65, "LDA": 11.17, "HSE06": 10.72}, "static_permittivity_11": {"r²SCAN+rVV10": 9.89, "r²SCAN": 9.96, "PBEsol": 10.46, "LDA": 10.07, "HSE06": 9.59}, "optical_permittivity_33": {"r²SCAN+rVV10": 5.67, "r²SCAN": 5.66, "PBEsol": 6.17, "LDA": 5.97, "HSE06": 5.33}, "optical_permittivity_11": {"r²SCAN+rVV10": 5.53, "r²SCAN": 5.52, "PBEsol": 6.0, "LDA": 5.82, "HSE06": 5.2}, "e33_C_per_m2": {"r²SCAN+rVV10": 0.88, "r²SCAN": 0.81, "PBEsol": 0.84, "LDA": 0.9, "HSE06": 0.86}, "e31_C_per_m2": {"r²SCAN+rVV10": -0.46, "r²SCAN": -0.42, "PBEsol": -0.44, "LDA": -0.48, "HSE06": -0.43}, "e15_C_per_m2": {"r²SCAN+rVV10": -0.33, "r²SCAN": -0.3, "PBEsol": -0.31, "LDA": -0.34, "HSE06": -0.31}, "d33_pm_per_V": {"r²SCAN+rVV10": 3.3, "r²SCAN": 3.1, "PBEsol": 3.4, "LDA": 3.4, "HSE06": 3.2}, "d31_pm_per_V": {"r²SCAN+rVV10": -1.7, "r²SCAN": -1.6, "PBEsol": -1.7, "LDA": -1.8, "HSE06": -1.6}, "d15_pm_per_V": {"r²SCAN+rVV10": -3.7, "r²SCAN": -3.3, "PBEsol": -3.6, "LDA": -3.8, "HSE06": -3.3}, "d33f_pm_per_V": {"r²SCAN+rVV10": 2.37, "r²SCAN": 2.22, "PBEsol": 2.41, "LDA": 2.42, "HSE06": 2.34}, "e31f_C_per_m2": {"r²SCAN+rVV10": -0.7, "r²SCAN": -0.65, "PBEsol": -0.68, "LDA": -0.74, "HSE06": -0.67}, "thickness_coupling_kt2_percent": {"r²SCAN+rVV10": 2.1, "r²SCAN": 1.8, "PBEsol": 1.9, "LDA": 2.2, "HSE06": 2.1}, "C33_GPa": {"r²SCAN+rVV10": 369, "r²SCAN": 365, "PBEsol": 348, "LDA": 372, "HSE06": 367}, "C11_GPa": {"r²SCAN+rVV10": 340, "r²SCAN": 338, "PBEsol": 322, "LDA": 342, "HSE06": 344}, "C12_GPa": {"r²SCAN+rVV10": 135, "r²SCAN": 130, "PBEsol": 126, "LDA": 137, "HSE06": 131}, "C13_GPa": {"r²SCAN+rVV10": 104, "r²SCAN": 101, "PBEsol": 99, "LDA": 107, "HSE06": 103}, "C44_GPa": {"r²SCAN+rVV10": 89, "r²SCAN": 90, "PBEsol": 84, "LDA": 89, "HSE06": 93}, "sound_speed_along_c_km_per_s": {"r²SCAN+rVV10": 7.75, "r²SCAN": 7.72, "PBEsol": 7.54, "LDA": 7.7, "HSE06": 7.75}, "gap_eV": {"r²SCAN+rVV10": 2.37, "r²SCAN": 2.36, "PBEsol": 1.9, "LDA": 2.13, "HSE06": 3.2}, "lattice_constants_A": {"r²SCAN+rVV10": [3.204, 5.204], "r²SCAN": [3.211, 5.214], "PBEsol": [3.209, 5.213], "LDA": [3.179, 5.168], "HSE06": [3.212, 5.207]}, "what_explains_them_in_r²SCAN+rVV10": {"c_over_a": 1.624, "mean_u": 0.3774, "least_and_most_buckling_of_a_column_A": [0.48, 0.67], "volume_per_cation_site_A3": 23.13, "density_g_per_cm3": 6.273, "by_element": {"Ga": {"coordination": 4.0, "bond_A": 1.949, "bader_charge_e": 1.66, "born_charge_11_33_e": [2.65, 2.77], "shift_against_N_pm_per_MV_per_cm": 0.24, "shift_against_N_pm_per_percent_of_strain": 0.8}, "Gd": {"coordination": 4.0, "bond_A": 2.218, "bader_charge_e": 1.9, "born_charge_11_33_e": [3.18, 3.44], "shift_against_N_pm_per_MV_per_cm": 0.36, "shift_against_N_pm_per_percent_of_strain": 2.92}, "N": {"coordination": 3.9, "bond_A": 1.952, "bader_charge_e": -1.67, "born_charge_11_33_e": [-2.67, -2.8]}}, "effective_polar_frequency_11_33_per_cm": [544, 518], "ions'_part_of_the_permittivity_33": {"linear": 5.32, "between fields of ±1 MV/cm": 5.32}, "with_the_ions_clamped": {"e33_C_per_m2": -0.88, "C33_GPa": 443}, "ions'_part_of_e33_C_per_m2": {"linear": 1.76, "between strains of ±0.5%": 1.76}}}}, "changes": {"from": "GaN, stress-free", "the wurtzite phase's static permittivity along c": {"r²SCAN+rVV10": 0.45, "r²SCAN": 0.45, "PBEsol": 0.46, "LDA": 0.47, "HSE06": 0.44, "methods_agree_on_the_sign": "yes"}, "the wurtzite phase's e33, in C/m²": {"r²SCAN+rVV10": 0.09, "r²SCAN": 0.08, "PBEsol": 0.09, "LDA": 0.09, "HSE06": 0.09, "methods_agree_on_the_sign": "yes"}, "the wurtzite phase's d33 with its plane clamped, in pm/V": {"r²SCAN+rVV10": 0.41, "r²SCAN": 0.4, "PBEsol": 0.45, "LDA": 0.44, "HSE06": 0.42, "methods_agree_on_the_sign": "yes"}, "the wurtzite phase's thickness coupling kt², in %": {"r²SCAN+rVV10": 0.5, "r²SCAN": 0.4, "PBEsol": 0.4, "LDA": 0.5, "HSE06": 0.5, "methods_agree_on_the_sign": "yes"}, "the wurtzite phase's C33, in GPa": {"r²SCAN+rVV10": -35, "r²SCAN": -34, "PBEsol": -34, "LDA": -37, "HSE06": -34, "methods_agree_on_the_sign": "yes"}}, "r²SCAN+rVV10_structure_of_the_wurtzite_phase": {"cell_A": [[9.612, 0.0, 0.0], [0.0, 11.099, 0.0], [0.0, 0.0, 10.407]], "fractional_positions": {"Ga": "0.9997 0.0016 0.9999; 0.1649 0.2521 0.9996; 0.0027 0.1675 0.2505; 0.1656 0.4192 0.2500; 0.9972 0.9988 0.5000; 0.1649 0.2574 0.4999; 0.0007 0.1667 0.7491; 0.1665 0.4177 0.7499; 0.9994 0.4999 0.0000; 0.1663 0.7476 0.0004; 0.0024 0.6673 0.2500; 0.1613 0.9133 0.2451; 0.9969 0.4994 0.5000; 0.1617 0.7452 0.4994; 0.0008 0.6656 0.7503; 0.1652 0.9153 0.7559; 0.3324 0.0010 0.0022; 0.5008 0.2502 0.0000; 0.3304 0.1735 0.2460; 0.4992 0.4114 0.2495; 0.5017 0.2561 0.4994; 0.3326 0.1686 0.7555; 0.4984 0.4158 0.7504; 0.3332 0.4998 0.0001; 0.4949 0.7510 0.9951; 0.3290 0.6676 0.2501; 0.5002 0.9186 0.2440; 0.3336 0.5007 0.4989; 0.5034 0.7457 0.5066; 0.3317 0.6658 0.7493; 0.5011 0.9176 0.7561; 0.6683 0.0012 0.9999; 0.8341 0.2486 0.0000; 0.6667 0.1659 0.2495; 0.8348 0.4098 0.2492; 0.6708 0.9980 0.4988; 0.8336 0.2476 0.4998; 0.6664 0.1666 0.7492; 0.8351 0.4144 0.7509; 0.6672 0.4943 0.9959; 0.8383 0.7533 0.9959; 0.8385 0.9219 0.2497; 0.6699 0.4966 0.5074; 0.8354 0.7512 0.5064; 0.6676 0.6660 0.7522; 0.8337 0.9186 0.7500", "Gd": "0.3341 0.0008 0.4941; 0.6664 0.6670 0.2481", "N": "0.0019 0.0047 0.1866; 0.1639 0.2545 0.1866; 0.0022 0.1664 0.4393; 0.1642 0.4221 0.4379; 0.0015 0.0000 0.6886; 0.1670 0.2510 0.6887; 0.0007 0.1670 0.9369; 0.1664 0.4179 0.9380; 0.9976 0.5003 0.1885; 0.1658 0.7472 0.1870; 0.9956 0.6635 0.4386; 0.1459 0.9044 0.4297; 0.9993 0.4995 0.6881; 0.1662 0.7500 0.6880; 0.0010 0.6652 0.9368; 0.1655 0.9152 0.9436; 0.3297 0.0038 0.1948; 0.5001 0.2471 0.1868; 0.3328 0.1913 0.4303; 0.5031 0.4213 0.4384; 0.3324 0.0003 0.7085; 0.4993 0.2495 0.6882; 0.3323 0.1684 0.9429; 0.4977 0.4157 0.9372; 0.3344 0.5000 0.1892; 0.4777 0.7595 0.1777; 0.3340 0.6676 0.4395; 0.5224 0.9025 0.4286; 0.3332 0.4997 0.6871; 0.4992 0.7509 0.6945; 0.3311 0.6649 0.9358; 0.5010 0.9189 0.9422; 0.6688 0.0004 0.1871; 0.8355 0.2451 0.1883; 0.6652 0.1658 0.4385; 0.8330 0.4133 0.4385; 0.6659 0.0000 0.6877; 0.8336 0.2486 0.6877; 0.6668 0.1673 0.9374; 0.8358 0.4143 0.9375; 0.6674 0.4777 0.1801; 0.8542 0.7626 0.1802; 0.6708 0.6626 0.4624; 0.8343 0.9163 0.4386; 0.6673 0.4974 0.6949; 0.8349 0.7512 0.6939; 0.6673 0.6662 0.9441; 0.8338 0.9195 0.9365"}}, "run_times": ["one phase's search with PET-MAD, and its r²SCAN+rVV10 relaxations in our DFT code (96 atoms): 161 s on 4 vCPUs (AMD EPYC).", "one phase's search with PET-MAD, and its r²SCAN+rVV10 relaxations in our DFT code (96 atoms): 146 s on 8 vCPUs (AMD EPYC).", "r²SCAN+rVV10 relaxations and responses to fields and strains, for 1 phase, in our DFT code (96 atoms): 116 s on one H200.", "the phases relaxed again in r²SCAN, in our DFT code, with steps from PET-MAD (96 atoms): 71 s on 4 vCPUs (AMD EPYC).", "r²SCAN relaxations and responses to fields and strains, for 1 phase, in our DFT code (96 atoms): 77 s on one H200.", "the phases relaxed again in PBEsol, in our DFT code, with steps from PET-MAD (96 atoms): 38 s on 4 vCPUs (AMD EPYC).", "PBEsol relaxations and responses to fields and strains, for 1 phase, in our DFT code (96 atoms): 75 s on one H200.", "the phases relaxed again in LDA, in our DFT code, with steps from PET-MAD (96 atoms): 51 s on 4 vCPUs (AMD EPYC).", "LDA relaxations and responses to fields and strains, for 1 phase, in our DFT code (96 atoms): 52 s on one H200.", "HSE06 relaxations and responses to fields and strains, for 1 phase, in our DFT code (96 atoms): 208 s on one H200."]}